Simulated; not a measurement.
{"formula": "CsCuPdF5", "space_group": "Imma", "property": "magnetic ground state among collinear orders", "method": {"name": "r²SCAN+U (U = 3 eV on Cu)", "program": "dft", "known_error": "It can choose the wrong order, or give one to a crystal that really has none, and on three antiferromagnets of divalent Cu in our tests, r²SCAN with a U made the strongest coupling 1.3 to 1.9 times the measured one. Its competing phases and elements may have used any of our builds. Put on one zero, their energies agreed within 0.13 meV per atom in nine of ten, but about one magnetic run in fifty ended in another state."}, "notes": ["The moments are spins alone, and a site's is that within a sphere whose radius is about 0.4 of its atom's shortest bond.", "In our tests on five chlorides and bromides, the gap in r²SCAN with a U was up to 1.5 eV too narrow. We have tested no fluoride, whose gap may be several eV too narrow.", "Where Cu is beyond divalent, the gap and the moments can be false: r²SCAN with a U gave both to LaCuO₃, whose films are paramagnetic metals (Wang et al., arXiv:2504.07369, 2025)."], "caution": "Some of these results are doubtful; see the notes after them.", "values": {"magnetic_order": "antiferromagnetic", "kind_of_order_is_decided_in_this_method": true, "net_moment_μB_per_formula_unit": 0.0, "site_moments_μB": {"Cu": [0.81, -0.81]}, "list_of_orders": [{"order": "the ground state's order (spins opposed in all of the Cu–Cu pairs at 3.66 Å, all at 6.36 Å and none at 6.72 Å)", "energy_meV_per_magnetic_atom": -18.0}, {"order": "spins opposed in all of the Cu–Cu pairs at 3.66 Å, half at 6.36 Å and all at 6.72 Å", "energy_meV_per_magnetic_atom": -17.9}, {"order": "spins opposed in all of the Cu–Cu pairs at 3.66 Å, none at 6.36 Å and none at 6.72 Å", "energy_meV_per_magnetic_atom": -17.8}, {"order": "spins opposed in half of the Cu–Cu pairs at 3.66 Å, half at 6.36 Å and none at 6.72 Å", "energy_meV_per_magnetic_atom": -8.9}, {"order": "parallel spins", "energy_meV_per_magnetic_atom": 0}]}, "structure": {"cell": {"a": 6.719, "b": 7.315, "c": 10.791}, "sites": [["Cs", "4e", 0, 0.25, 0.6066], ["Cu", "4a", 0, 0, 0], ["Pd", "4c", 0.25, 0.25, 0.25], ["F", "4e", 0, 0.25, 0.9412], ["F", "16j", 0.2282, 0.0597, 0.1218]], "relaxed_in": "r²SCAN+U (U = 3 eV on Cu)", "starting_structure": "a calculated one, made by putting other elements into a structure from the Materials Project or the Crystallography Open Database and relaxing it with the learned potential PET-OMat"}, "ground_state": {"method": "r²SCAN+U", "program": "dft", "energy_above_hull_meV_per_atom": 10}, "notes_on_the_results": {"notes": ["By their coarse meshes of k-points, the list's energies can be several meV off.", "Spins are opposed in all of the Cu–Cu pairs at 3.66 Å. The spins form alternating (011) layers, 3.0 Å apart. The pairs that F bridges at over 140° are Cu–F–Cu at 3.66 Å (142°), all opposed.", "This is the lowest state found from ten collinear starts. The list's distances and energies, per Cu, are from rougher runs with fewer k-points, on the structure relaxed from parallel spins. With the full k-points, and relaxed only where that promised a gain, this state lies 18.0 meV per Cu below parallel spins. Relaxing this order promised next to no gain, so its structure is the one to which the parallel start relaxed. The list leaves out further states, from −8.8 up.", "The electrons with a U may settle in several states, and this is the lowest that a search found in this cell."]}}